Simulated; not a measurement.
{"material": "amorphous Ga₉₄In₆ oxide", "family": "amorphous oxide semiconductors", "design": {"base": "Ga", "second": "In", "second_percent": 6, "third": null, "third_percent": 0, "fourth": null, "fourth_percent": 0}, "nominal_atomic_percent": {"Ga": 37.6, "In": 2.4, "O": 60.0}, "method": "One cell of this glass, which learned potentials quenched from the melt and DFT then relaxed. One cell's values scatter about the glass's. Springs kept the hot anions from pairing. So fast a quench leaves more disorder than a real glass has, and the composition may really crystallise or unmix. VASP then calculated the cells in r²SCAN+rVV10 at one k-point, without spin. A cell counts as relaxed if no force is over 0.15 eV/Å. A learned potential proposes how the ions follow a strain or a field, and directions in which it slides are pinned. That can leave one cell's modulus a fifth too high. The moduli are Voigt's averages, an upper bound. Neighbours are counted within 1.32 times the cation's usual distance to its three nearest anions, and their means are over the cations. The mean bond length averages each kind of bond's median. The formation energy is from the elements' crystals and molecules, whose runs had their own cutoff and k-meshes, with no correction. The electrons' responses are plain r²SCAN's. The spectrum is of independent electrons on a finer mesh, with the empty bands raised by HSE06's shift. Tauc's line is fitted where α is 30,000 to 200,000 per cm, and no gap is given where it ends well below the cells' lowest transitions. The index is at 633 nm, from ε∞ in a finite field, with that spectrum's dispersion.", "check_against_measurements": {"summary": "Against measurements on dense films and bulk glasses of oxides and oxynitrides, this method's mean error, and its root-mean-square error in a change, were: density 1% low and 5% (45 cases); Young's modulus 18% low and 21% (29 cases); index 1% high and 3% (34 cases); dielectric constant κ 3% low and 37% (76 cases); Tauc gap 13% low and 23% (31 cases, and 1 with no value). Over amorphous materials of all sorts, they were 1% high and 2% for 50 bond lengths, and 1% high and 13% for 53 coordination numbers. No formation energy or thermal conductivity was compared.", "properties": {"density": {"bar": "met", "least_change_taken_as_resolved": "12%"}, "Young's modulus": {"bar": "missed, with an error in a change of 21% (23% among films), against a bar of 11% and 64% for predicting no change", "least_change_taken_as_resolved": "26%"}, "refractive index": {"bar": "missed, with an error in a change of 4.1% among films, against a bar of 3.5% and 19% for predicting no change", "least_change_taken_as_resolved": "7%"}, "dielectric constant κ": {"bar": "missed, with an error in a change of 37% (45% among films), against a bar of 15% and 90% for predicting no change", "least_change_taken_as_resolved": "57%"}, "mean bond length": {"bar": "missed, with an error in a change of 2.7% among films, against a bar of 2% and 22% for predicting no change", "least_change_taken_as_resolved": "4%"}, "mean coordination number": {"bar": "missed, with an error in a change of 13% (15% among films), against a bar of 10% and 69% for predicting no change", "least_change_taken_as_resolved": "17%"}}}, "atoms_in_the_cell": {"Ga": 37, "In": 3, "O": 60}, "density_g_per_cm3": 5.329, "youngs_modulus_gpa": 113.635, "mean_coordination": 4.65, "mean_bond_length_angstrom": 1.913, "formation_energy_ev_per_atom": -1.97, "static_dielectric_constant": 10.639, "refractive_index": 1.906, "bulk_modulus_gpa": 95.211, "shear_modulus_gpa": 43.67, "electronic_dielectric_constant": 3.517, "hse06_gap_between_levels_at_gamma_ev": 3.217, "failures": [], "structure_from_the_learned_potential": {"cubic_cell_side_angstrom": 10.697, "positions_angstrom": {"Ga": [[2.897, 8.03, 6.724], [6.122, 5.857, 0.682], [6.583, 8.562, 2.883], [0.396, 1.352, 3.993], [2.141, 3.989, 4.491], [9.568, 9.9, 9.307], [2.647, 3.551, 7.374], [2.193, 9.687, 1.753], [10.049, 4.441, 9.126], [2.353, 0.207, 6.8], [9.559, 3.972, 4.957], [0.161, 9.052, 5.201], [9.743, 7.211, 9.97], [3.631, 9.333, 4.222], [8.557, 7.379, 5.565], [7.172, 6.108, 8.136], [10.553, 6.515, 2.326], [8.604, 2.009, 9.324], [5.815, 8.69, 7.016], [0.143, 1.035, 0.773], [1.129, 4.094, 1.674], [6.68, 2.57, 3.637], [8.542, 3.739, 1.615], [0.71, 5.965, 6.652], [2.098, 5.516, 9.406], [6.561, 8.476, 10.249], [2.092, 8.693, 9.528], [2.931, 1.012, 10.311], [7.347, 5.437, 3.766], [5.144, 4.263, 5.905], [10.682, 1.656, 7.141], [3.273, 1.738, 3.08], [9.772, 9.171, 2.432], [7.531, 0.44, 1.175], [5.229, 1.117, 5.652], [5.745, 0.225, 8.979], [3.052, 6.81, 1.477]], "In": [[8.165, 0.246, 6.133], [3.996, 3.766, 0.888], [5.409, 3.284, 8.741]], "O": [[2.058, 8.621, 5.175], [9.257, 0.477, 8.001], [0.293, 5.777, 10.051], [8.011, 9.789, 2.343], [8.514, 5.441, 5.348], [6.189, 4.752, 7.367], [9.621, 2.944, 8.069], [0.401, 9.947, 1.302], [0.232, 8.672, 9.366], [4.917, 1.892, 3.875], [0.587, 10.664, 6.335], [8.903, 9.228, 5.467], [1.595, 5.948, 2.195], [2.705, 7.108, 10.325], [1.966, 2.125, 4.578], [7.406, 5.211, 1.871], [4.467, 5.688, 1.559], [7.248, 7.517, 6.946], [10.49, 10.382, 3.801], [0.571, 4.816, 5.057], [2.7, 9.456, 7.954], [4.255, 1.334, 9.102], [1.84, 1.912, 7.41], [2.875, 9.877, 0.049], [2.074, 6.742, 7.686], [6.23, 7.774, 1.251], [10.132, 4.699, 2.14], [6.88, 1.763, 8.852], [3.755, 0.008, 5.679], [5.403, 9.559, 3.797], [9.987, 2.186, 5.404], [8.903, 5.879, 8.718], [0.96, 4.517, 7.842], [3.067, 8.29, 2.515], [6.39, 10.385, 0.007], [9.118, 3.384, 10.546], [5.459, 9.054, 8.817], [6.212, 10.543, 6.912], [7.347, 2.113, 1.88], [9.126, 0.615, 10.657], [8.355, 3.579, 3.59], [6.364, 6.629, 9.702], [3.24, 4.583, 5.836], [7.027, 1.638, 5.208], [4.54, 7.907, 6.015], [2.645, 0.013, 3.177], [2.705, 3.665, 2.766], [4.702, 2.62, 6.715], [10.294, 7.816, 3.616], [10.358, 7.389, 6.287], [3.538, 4.385, 8.719], [9.665, 7.571, 1.121], [2.074, 4.079, 0.105], [1.143, 1.28, 10.004], [0.303, 2.164, 2.209], [3.606, 1.749, 1.194], [5.802, 4.03, 10.642], [8.363, 8.567, 9.611], [7.37, 7.276, 3.987], [5.921, 4.342, 4.26]]}}, "structure_relaxed_by_dft": {"cubic_cell_side_angstrom": 10.657, "positions_angstrom": {"Ga": [[2.886, 7.992, 6.696], [6.105, 5.829, 0.677], [6.546, 8.551, 2.874], [0.423, 1.331, 3.994], [2.132, 4.025, 4.452], [9.53, 9.849, 9.271], [2.689, 3.53, 7.314], [2.207, 9.649, 1.747], [10.035, 4.416, 9.101], [2.358, 0.218, 6.797], [9.501, 3.942, 4.977], [0.143, 9.021, 5.206], [9.707, 7.171, 9.951], [3.625, 9.275, 4.231], [8.529, 7.364, 5.539], [7.155, 6.087, 8.094], [10.516, 6.468, 2.357], [8.575, 1.991, 9.267], [5.792, 8.676, 6.938], [0.134, 1.017, 0.77], [1.135, 4.051, 1.655], [6.646, 2.581, 3.613], [8.515, 3.715, 1.602], [0.705, 5.944, 6.645], [2.115, 5.475, 9.383], [6.504, 8.444, 10.198], [2.097, 8.62, 9.488], [2.899, 1.0, 10.237], [7.331, 5.426, 3.744], [5.114, 4.297, 5.858], [10.655, 1.654, 7.135], [3.249, 1.724, 3.08], [9.728, 9.118, 2.428], [7.484, 0.437, 1.156], [5.208, 1.127, 5.623], [5.71, 0.221, 8.909], [3.067, 6.76, 1.513]], "In": [[8.169, 0.322, 6.069], [4.019, 3.702, 0.888], [5.403, 3.28, 8.693]], "O": [[2.025, 8.563, 5.154], [9.225, 0.484, 7.98], [0.313, 5.742, 10.054], [7.971, 9.762, 2.338], [8.465, 5.423, 5.355], [6.19, 4.724, 7.314], [9.568, 2.96, 8.0], [0.405, 9.887, 1.294], [0.235, 8.617, 9.332], [4.903, 1.879, 3.842], [0.594, 10.625, 6.316], [8.854, 9.22, 5.483], [1.608, 5.9, 2.246], [2.722, 7.058, 10.324], [1.966, 2.152, 4.604], [7.417, 5.217, 1.846], [4.47, 5.619, 1.58], [7.211, 7.495, 6.908], [10.425, 10.337, 3.787], [0.545, 4.804, 5.044], [2.708, 9.418, 7.929], [4.22, 1.34, 9.023], [1.842, 1.912, 7.413], [2.876, 9.829, 0.036], [2.062, 6.737, 7.707], [6.166, 7.748, 1.249], [10.101, 4.66, 2.128], [6.85, 1.759, 8.784], [3.738, 0.012, 5.655], [5.392, 9.586, 3.785], [9.927, 2.145, 5.392], [8.88, 5.851, 8.699], [0.982, 4.49, 7.826], [3.094, 8.259, 2.532], [6.331, 10.352, 10.646], [9.112, 3.349, 10.502], [5.408, 9.006, 8.744], [6.205, 10.525, 6.859], [7.308, 2.116, 1.859], [9.073, 0.602, 10.627], [8.323, 3.574, 3.58], [6.311, 6.594, 9.649], [3.218, 4.656, 5.797], [6.999, 1.725, 5.227], [4.51, 7.9, 5.909], [2.582, 0.013, 3.202], [2.722, 3.632, 2.746], [4.62, 2.649, 6.662], [10.21, 7.758, 3.652], [10.311, 7.373, 6.309], [3.563, 4.39, 8.671], [9.635, 7.535, 1.144], [2.098, 4.025, 0.093], [1.1, 1.263, 9.929], [0.326, 2.151, 2.206], [3.583, 1.692, 1.182], [5.821, 3.991, 10.6], [8.316, 8.526, 9.593], [7.329, 7.265, 3.974], [5.873, 4.353, 4.203]]}}, "run_times": ["melt and quench on the learned potential PET-MAD-S 1.6 (with VASP's single points, to correct its pressure), 6 runs (100 atoms): 2,442 to 5,435 s each on 16 vCPUs (AMD EPYC, Intel Xeon).", "r²SCAN+rVV10 relaxation in VASP, 6 runs (100 atoms): 618 to 6,853 s each on 16 vCPUs (AMD EPYC).", "r²SCAN response to a field in VASP, 4 runs (100 atoms): 1,347 to 3,016 s each on 16 vCPUs (AMD EPYC, Intel Xeon).", "r²SCAN+rVV10 force constants in VASP, 4 runs (100 atoms): 1,386 to 2,170 s each on 16 vCPUs (AMD EPYC).", "r²SCAN+rVV10 elastic constants in VASP, 6 runs (100 atoms): 1,715 to 3,719 s each on 16 vCPUs (AMD EPYC, Intel Xeon).", "HSE06 levels in VASP, 4 runs (100 atoms): 387 to 572 s each on 16 vCPUs (AMD EPYC).", "r²SCAN optical spectrum in VASP, 4 runs (100 atoms): 1,150 to 2,207 s each on 16 vCPUs (AMD EPYC, Intel Xeon)."]}